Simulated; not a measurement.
{"formula": "K4NpPu3O12", "space_group": "C2/m", "property": "relaxed structure and formation energy", "method": {"name": "r²SCAN", "program": "dft", "known_error": "On compounds of Pa to Cm in our tests, with or without rVV10, it missed over 50 measured formation enthalpies by 0.07 to 0.08 eV per atom and 147 volumes by 2.2% on average."}, "notes": ["A learned potential took the relaxation's first steps, and DFT finished it. No distortion of lower symmetry was looked for, except any that an order of spins or orbitals brings, so the crystal may be unstable against one.", "The values with spin–orbit coupling rest on a further run, with no atom moved and the spins started along c. All the others leave it out. With Pa to Cm we haven't tested the coupling's effect on the formation energy against measurement, and it can differ much between functionals and between programs.", "The hull is built from a list of measured and predicted phases of these elements, in the same method. Most of those were relaxed by a learned potential and then loosely by DFT, which in a few left the potential's cell as it was.", "In our tests the cohesive energies of Th to Cm missed by up to 1 eV per atom.", "The density takes Pu's mass number as 244.", "A label such as K1 counts that element's sites, in the structure's order.", "The formation energy is relative to bcc K, α-Np, distorted δ-Pu (not its usual form, antiferromagnetic in r²SCAN, unlike the real metal) and O₂ molecules.", "Our list of phases has no other structure of this formula, so none was compared.", "A partly filled 5f shell has several states in r²SCAN, and a calculation can end in one that is up to 0.1 eV per atom above the lowest, with another gap and another ranking of the magnetic orders. An order of the 5f electrons can distort a crystal far more here than it really does: in our tests it strained a cubic one by 3.5%.", "The moments on neptunium and plutonium are the spins alone, without the orbital moment, which opposes the spin and is usually as large or larger. The real moments on neptunium and plutonium, and their order, may be quite different, or they may vanish.", "Neptunium and plutonium have no stable isotopes, so this crystal is radioactive.", "With spin–orbit coupling a gap in r²SCAN is usually too narrow, so it needn't be nearer the real one than the gap without.", "r²SCAN can choose the wrong magnetic order, or give one to a crystal that really has none."], "caution": "Some of these results are doubtful; see the notes after them.", "values": {"formation_energy_eV_per_atom": -2.861, "energy_above_hull_meV_per_atom": 32, "cohesive_energy_eV_per_atom": 5.44, "band_gap_eV": 0.7, "density_g_per_cm3": 7.02, "volume_Å3_per_atom": 15.58, "magnetic_order": "ferrimagnetic", "kind_of_order_is_decided_in_this_method": true, "net_moment_μB_per_formula_unit": 9.0, "formation_energy_with_spin_orbit_eV_per_atom": -2.918, "band_gap_with_spin_orbit_eV": 0.57, "dimensions_of_bonding": 3, "is_polar": false, "nearest_neighbours_Å": {"Np–O": 2.06, "Pu–O": 2.07, "K–O": 2.92}, "neighbours": {"K1, K2 and K3": "12 O at 2.92 to 3.13 Å [KO₁₂ cuboctahedron]", "Np": "6 O (2 at 2.06 and 4 at 2.07 Å) [NpO₆ octahedron]", "Pu1": "6 O (4 at 2.20 and 2 at 2.21 Å) [PuO₆ octahedron]", "Pu2": "6 O (2 at 2.07, 2 at 2.14 and 2 at 2.21 Å) [PuO₆ octahedron]", "O1 and O3": "2 Pu at 2.07 to 2.20 Å (175 to 177° apart) and 4 K at 2.93 to 3.11 Å", "O2 and O4": "1 Np at 2.06 to 2.07 Å, 1 Pu at 2.21 Å and 4 K at 2.92 to 3.13 Å"}, "shortest_distances_of_other_pairs_Å": {"K–Np": 3.7, "K–Pu": 3.7}, "lowest_mixture_of_other_formulas": [{"formula": "K2NpO4", "space_group": "I4/mmm", "share_of_atoms": 0.35, "formation_energy_eV_per_atom": -2.722, "structure_is_from": "the Materials Project"}, {"formula": "K2PuO4", "space_group": "I4/mmm", "share_of_atoms": 0.35, "formation_energy_eV_per_atom": -2.475, "structure_is_from": "the Materials Project"}, {"formula": "PuO2", "space_group": "Fm-3m", "share_of_atoms": 0.3, "formation_energy_eV_per_atom": -3.581, "structure_is_from": "the Materials Project"}], "energy_above_that_mixture_meV_per_atom": 32}, "structure": {"cell": {"a": 8.534, "b": 12.081, "c": 7.392, "beta": 125.12}, "sites": [["K", "2a", 0, 0, 0], ["K", "2b", 0, 0.5, 0], ["K", "4f", 0.25, 0.25, 0.5], ["Np", "2c", 0, 0, 0.5], ["Pu", "2d", 0, 0.5, 0.5], ["Pu", "4e", 0.25, 0.25, 0], ["O", "4g", 0, 0.2425, 0], ["O", "4i", 0.2324, 0, 0.4826], ["O", "8j", 0.1214, 0.3715, 0.7579], ["O", "8j", 0.1285, 0.121, 0.7411]], "relaxed_in": "r²SCAN", "before_relaxation": {"source": "a calculated one from the Alexandria database", "space_group": "Im-3m", "cell": {"a": 8.576}, "sites": [["K", "8c", 0.25, 0.25, 0.25], ["Np", "2a", 0, 0, 0], ["Pu", "6b", 0, 0.5, 0.5], ["O", "12d", 0.25, 0, 0.5], ["O", "12e", 0.2443, 0, 0]]}}, "notes_on_the_results": {"notes": ["The crystal's relaxation began in space group Im-3m with 20 atoms in the primitive cell, and didn't keep that symmetry.", "Through its 6 O, Np shares corners with 6 Pu. Through its 6 O, each Pu shares corners with 2 Np and 4 Pu (Pu–O–Pu 175 to 177°). That count leaves out K.", "The starting structure's symmetry leaves electrons in a partly filled degenerate level, so strains that split it were tried too, and led to this state.", "Spin–orbit coupling, which the search of orders leaves out, splits an f shell's levels by itself, so the real crystal may gain nothing by distorting.", "Whether the band gap is direct is left open, since the calculated cell is nearly 4 copies of a smaller one, whose bands it folds together. r²SCAN puts the filled 5f levels of neptunium and plutonium too high and the empty ones too low, so the real gap may be much wider than r²SCAN's, as it was by 1.5 to 2 eV in our tests of three dioxides.", "Spin–orbit coupling changes the gap by at most a third, and on average narrows the direct gaps by under a third of the least one, so the bands are taken not to be inverted by it."]}, "run_times": {"relaxation_and_ground_state": ["The learned potential PET-OMat, first guess at the structure, which DFT may not use (20 atoms): 7 s on 4 vCPUs (Intel Xeon).", "r²SCAN single point, 11 runs (20 atoms, spin-polarised): from 30 s to 9.0 min (both of those: 4×4×4 k-mesh, light settings) on 4 vCPUs, summing to 22 min.", "r²SCAN single point, 47 runs (spin-polarised): from 21 s (20 atoms, 7×7×7 k-mesh) to 22 min (40 atoms, 32 k-points, light settings) on 16 vCPUs, summing to 3.1 h.", "r²SCAN relaxation, 6 runs (spin-polarised): from 32 s (20 atoms, 5×5×5 k-mesh, 4 steps) to 16 min (40 atoms, 32 k-points, 14 steps) on 16 vCPUs, summing to 46 min.", "r²SCAN relaxation, 3 runs (20 atoms, spin-polarised): from 9.7 min (7×7×7 k-mesh, 9 steps) to 29 min (5×5×5 k-mesh, 17 steps) on 32 vCPUs (Intel Xeon), summing to 62 min.", "r²SCAN relaxation, with its SCF unconverged, 2 runs (20 atoms, 5×5×5 k-mesh, spin-polarised): 3.5 min each on 16 vCPUs (Intel Xeon).", "r²SCAN single point with band energies, 4 runs (20 atoms, spin-polarised): from 54 s (36 k-points, bands at 15 k-points) to 3.8 min (108 k-points, bands at 157 k-points) on 16 vCPUs (Intel Xeon), summing to 8.3 min.", "r²SCAN+SOC single point with band energies, 2 runs (20 atoms, 36 k-points): 9.6 min (with a search for the band edges over many further k-points) and 10 min (bands at 15 k-points) on 16 vCPUs.", "Together these used 107 vCPU-hours."]}}